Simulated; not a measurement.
{"formula": "Ta8W", "space_group": "I4/mmm", "property": "electric field gradients and quadrupole couplings", "method": {"name": "r²SCAN", "program": "dft", "known_error": "In our tests on 74 crystals, 83 quadrupole couplings of various elements lay typically 10% from the measured ones, and within 25% four times in five, though small ones can be far off."}, "notes": ["The gradients are for atoms at rest. Vzz is the tensor's principal value of largest size. A coupling is the size of eQVzz/h, for the isotope's tabulated quadrupole moment Q (Stone, IAEA, INDC(NDS)-0833, 2021). A site's number counts its element's sites in the structure's order.", "Spin–orbit coupling is left out, which can move the gradients at and beside Ta and W. In our tests it moved some heavy elements' by next to nothing, and Bi's in Bi₂Se₃ by over half."], "caution": "Some of these results are doubtful; see the notes after them.", "structure": {"cell": {"a": 9.883, "c": 3.275}, "sites": [["Ta", "8h", 0.3371, 0.3371, 0], ["Ta", "8i", 0.3345, 0, 0], ["W", "2a", 0, 0, 0]], "relaxed_in": "r²SCAN", "starting_structure": "a calculated one from the Alexandria database"}, "values": {"sites": {"Ta1": {"Vzz_1e21_V_per_m2": -4.04, "asymmetry": 0.68, "Vzz_axis": "at right angles to c", "isotope": "181Ta", "quadrupole_coupling_size_MHz": 310, "highest_NQR_line_MHz": 63.2}, "Ta2": {"Vzz_1e21_V_per_m2": 2.78, "asymmetry": 0.04, "Vzz_axis": "at right angles to c", "isotope": "181Ta", "quadrupole_coupling_size_MHz": 213, "highest_NQR_line_MHz": 45.6}, "W": {"Vzz_1e21_V_per_m2": null}}}, "ground_state": {"method": "r²SCAN", "program": "dft", "energy_above_hull_meV_per_atom": 12, "magnetic_order": "none"}, "notes_on_the_results": {"notes": ["In 10²¹ V/m², Vzz comes out as −0.51 (asymmetry 0.00) at W. That isn't given as a value, since it changes much with the k-points.", "By Löwdin's projections, Ta1's d orbitals hold 4.09 electrons, and dxy + dx²−y² − (dxz + dyz)/2 − dz² is +0.02, with z along the axis of Vzz; Ta2's d orbitals hold 4.15 electrons, and dxy + dx²−y² − (dxz + dyz)/2 − dz² is +0.01, with z along the axis of Vzz. These counts move charge from anions to cations, so they compare only between sites with like neighbours, and to about 0.03 electron. A positive imbalance makes Vzz more positive, but uneven p orbitals, which aren't counted, often outweigh it."]}, "run_times": {"this_property": ["r²SCAN single point with electric field gradients (9 atoms, 2,592 k-points): 12 s on 16 vCPUs (AMD EPYC).", "r²SCAN single point with electric field gradients (9 atoms, 1,280 k-points): 20 s on 4 vCPUs (AMD EPYC).", "r²SCAN single point (9 atoms, 648 k-points): 20 s on 4 vCPUs (AMD EPYC).", "Together these used 5.9 vCPU-minutes."]}}